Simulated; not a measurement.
{"formula": "ScZr4", "space_group": "Imma", "property": "relaxed structure and formation energy", "method": {"name": "r²SCAN", "program": "dft", "known_error": "On alloys and other crystals with few anions or none in our tests, it missed measured formation enthalpies by 0.05 eV per atom and volumes by 1.5% on average. Its competing phases and elements may have used any of our builds. Put on one zero, their energies agreed within 0.13 meV per atom in nine of ten, but about one magnetic run in fifty ended in another state."}, "notes": ["A learned potential took the relaxation's first steps, and DFT finished it. No distortion of lower symmetry was looked for, except any that an order of spins or orbitals brings, so the crystal may be unstable against one.", "The hull is built from a list of measured and predicted phases of these elements, in the same method. Most of those were relaxed by a learned potential and then loosely by DFT, which in a few left the potential's cell as it was.", "In our tests the cohesive energies of 22 transition metals missed by 0.4 eV per atom on average, and a compound carries its elements' errors in proportion.", "The states at the Fermi level are averaged over about 0.1 eV.", "A label such as Zr1 counts that element's sites, in the structure's order.", "The formation energy is relative to hcp Sc (ferromagnetic in r²SCAN, unlike the real metal; the moments lower that metal by about 40 meV per Sc atom) and ω-Zr (lower in r²SCAN than its usual form).", "Our list of phases has no other structure of this formula, so none was compared."], "structure": {"cell": {"a": 4.957, "b": 6.336, "c": 14.893}, "sites": [["Sc", "4e", 0, 0.25, 0.3921], ["Zr", "4a", 0, 0, 0], ["Zr", "4e", 0, 0.25, 0.604], ["Zr", "8h", 0, 0.0042, 0.7978]], "relaxed_in": "r²SCAN", "before_relaxation": {"source": "a calculated one from the Alexandria database", "space_group": "Imma", "cell": {"a": 4.933, "b": 6.319, "c": 14.942}, "sites": [["Sc", "4e", 0, 0.25, 0.3928], ["Zr", "4a", 0, 0, 0], ["Zr", "4e", 0, 0.25, 0.604], ["Zr", "8h", 0, 0.0038, 0.7986]]}}, "values": {"formation_energy_eV_per_atom": 0.032, "energy_above_hull_meV_per_atom": 50, "cohesive_energy_eV_per_atom": 5.33, "band_gap_eV": 0.0, "states_at_fermi_level_per_eV_per_atom": 0.86, "unenhanced_sommerfeld_coefficient_mJ_per_K2_per_mol_of_atoms": 2.02, "density_g_per_cm3": 5.82, "volume_Å3_per_atom": 23.38, "magnetic_order": "none", "dimensions_of_bonding": 3, "is_polar": false, "nearest_neighbours_Å": {"Zr–Zr": 2.86, "Sc–Zr": 3.16}, "neighbours": {"Sc": "13 Zr at 3.16 to 3.35 Å", "Zr1": "8 Zr (2 at 3.01, 2 at 3.17 and 4 at 3.32 Å) and 4 Sc at 3.35 Å [cuboctahedron]", "Zr2": "3 Sc (1 at 3.16 and 2 at 3.17 Å) and 10 Zr (4 at 3.27, 2 at 3.28 and 4 at 3.32 Å)", "Zr3": "8 Zr at 2.86 to 3.28 Å and 3 Sc (1 at 3.25 and 2 at 3.27 Å)"}, "lowest_mixture_of_other_formulas": [{"formula": "ScZr8", "space_group": "P6/mmm", "share_of_atoms": 0.9, "formation_energy_eV_per_atom": -0.02, "structure_is_by_analogy": true}, {"formula": "Sc", "share_of_atoms": 0.1}], "energy_above_that_mixture_meV_per_atom": 50}, "notes_on_the_results": {"notes": ["The relaxed crystal is itself among the listed phases, one from Alexandria.", "No lower state came from starting with parallel or opposed spins."]}, "run_times": {"relaxation_and_ground_state": ["The learned potential PET-MAD, first guess at the structure, which DFT may not use (10 atoms): 11 s on 4 vCPUs (AMD EPYC).", "r²SCAN single point, 12 runs (10 atoms): from 9 s (144 k-points, light settings) to 24 s (144 k-points, spin-polarised, light settings) on 4 vCPUs (AMD EPYC), summing to 3.6 min.", "r²SCAN single point, 6 runs (spin-polarised, light settings): from 12 s to 31 s (both of those: 20 atoms, 72 k-points) on 16 vCPUs, summing to 1.9 min.", "r²SCAN relaxation (10 atoms, 200 k-points, 5 steps): 11 s on 16 vCPUs (AMD EPYC).", "r²SCAN single point with band energies (10 atoms, 200 k-points, bands at 171 k-points): 12 s on 16 vCPUs (AMD EPYC).", "Together these used 52 vCPU-minutes."]}}